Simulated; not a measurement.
{"formula": "Rb2LiVO4", "space_group": "Cmc2_1", "property": "quasiparticle band gap", "method": {"name": "G₀W₀ from r²SCAN with the DFT code's correction for the incomplete basis, without phonons or spin–orbit coupling, but for the values that name the coupling", "program": "The DFT code, with the basis correction from", "known_error": "In our tests on 28 compounds of Ti, V or Cr, G₀W₀ from r²SCAN with the basis correction and the self-energy's diagonal alone missed 9 measured band gaps by 0.3 eV on average (by 6% in the median) and by 0.9 at worst, and was too wide in 7 and too narrow in 2. It lay from 0.27 eV below to 2.61 eV above the 19 measured optical gaps, which excitons can lower, and differed from them by 32% in the median. Spin–orbit coupling was included in 24 of those tests."}, "notes": ["For the gap with spin–orbit coupling, each band edge is moved as the coupling moves it in r²SCAN.", "Excitons absorb light below this gap: by some tens of meV in a covalent semiconductor, by up to several tenths of an eV in an oxide, and by 1 to 4 eV where molecular ions or separate groups, such as NO₂⁻ or VO₄³⁻, hold them.", "Coordinates of k are in the reciprocal axes of the conventional cell."], "values": {"band_gap_eV": 6.71, "gap_type": "indirect, but nearly direct", "valence_top_at": "zone-boundary point k = (0, 1, 0)", "conduction_bottom_at": "zone-boundary point k = (0.5, 0.5, 0)", "least_direct_gap_eV": 6.77, "least_direct_gap_at": "zone-boundary point k = (0, 1, 0)", "numerical_error_eV": 0.33, "quasiparticle_weight_at_valence_top": 0.76, "quasiparticle_weight_at_conduction_bottom": 0.76, "gap_between_the_same_states_in_r²SCAN_eV": 4.39, "gap_between_the_same_states_with_bare_exchange_eV": null, "band_gap_with_spin_orbit_eV": 6.71, "least_direct_gap_with_spin_orbit_eV": 6.77}, "measured": ["Measured: band gap 3.8 eV (orthorhombic Cmc21, powder, UV-vis-NIR diffuse reflectance)."], "structure": {"cell": {"a": 5.859, "b": 11.684, "c": 7.878}, "sites": [["Rb", "4a", 0, 0.062, 0], ["Rb", "4a", 0, 0.3952, 0.1402], ["Li", "4a", 0, 0.2012, 0.4188], ["V", "4a", 0, 0.3091, 0.7008], ["O", "4a", 0, 0.1638, 0.6674], ["O", "4a", 0, 0.3656, 0.5002], ["O", "8b", 0.2385, 0.3535, 0.8074]], "relaxed_in": "r²SCAN", "starting_structure": "a measured one from the Crystallography Open Database"}, "ground_state": {"method": "r²SCAN", "program": "dft", "energy_above_hull_meV_per_atom": 0, "band_gap_eV": 4.39, "magnetic_order": "none"}, "notes_on_the_results": {"notes": ["On 27 k-points, with the screening and the empty bands cut off at 100 eV, G₀W₀'s gap is an unconverged 7.16 eV between the final edge states. Extrapolating the mesh, from 12 and 27 points, changes that by 0.00 eV. The DFT code's own correction for the incomplete basis, taken from two further runs on that finer mesh, one without it and one with it and with the program's own choice of bands and screening cutoff, changes it by −0.44 eV. An edge lies between the mesh's points, where the correction is interpolated. The numerical error is about ±0.33 eV, mostly from the basis. The basis's share of that error isn't measured for this crystal, but is taken as 40% of the correction, and at least 0.25 eV.", "An edge lies at a k-point that only the coarser mesh has, so the gap with bare exchange isn't given.", "The compact d levels of V converge very slowly with the basis in GW, so where they form a band edge, the gap rests on the DFT code's correction for that basis, and may be off by a few tenths of an eV. Its accuracy isn't established for V, where the error may be larger.", "Spin–orbit coupling changes r²SCAN's gap by under 0.02 eV.", "As is usual, this G₀W₀ takes only the self-energy's diagonal, and linearises the quasiparticle equation. The weights Z are from the runs without the basis correction.", "The DFT code gives the quasiparticle levels and their correction for the basis, and our own scripts extrapolate them in k-points and interpolate them onto a denser mesh of k-points."]}, "run_times": {"this_property": ["G₀W₀@r²SCAN quasiparticle energies with their ground state (16 atoms, 12 k-points, 670 bands, 100 eV screening cutoff): 64 s on 4 vCPUs (Intel Xeon).", "G₀W₀@r²SCAN quasiparticle energies with their ground state (16 atoms, 3×3×3 k-mesh, 670 bands, 100 eV screening cutoff): 30 s on 16 vCPUs (AMD EPYC).", "r²SCAN single point with band energies (16 atoms, 45 k-points, bands at 9 k-points): 13 s on 4 vCPUs (Intel Xeon).", "G₀W₀@r²SCAN quasiparticle energies without the basis correction, with their ground state (16 atoms, 3×3×3 k-mesh, 670 bands, 100 eV screening cutoff): 68 s on 4 vCPUs (Intel Xeon).", "G₀W₀@r²SCAN quasiparticle energies with the basis correction, with their ground state (16 atoms, 3×3×3 k-mesh, 415 bands, 100 eV screening cutoff): 60 s on 4 vCPUs (Intel Xeon).", "r²SCAN+SOC single point with band energies (16 atoms, 45 k-points, with a search for the band edges over many further k-points): 15 s on 16 vCPUs (AMD EPYC).", "Together these used 26 vCPU-minutes."]}}